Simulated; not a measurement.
{"series": "TiCpCl3* → TiCpCl2* + Cl* (Cp is cyclopentadienyl, C5H5), on the clean faces of conductors", "what_changes": "the face", "about": "These values are gathered from the members' own records, and the series may have further members that aren't given here. A pair of members is compared in the methods that have both. The methods disagree on it if two put it in opposite orders, each by more than any stated margin, and it's otherwise too close to tell if one is within that margin. Signs are counted likewise. A percentage is null where the mean size is within the margin. Agreement between methods doesn't show that they're right.", "quantities": [{"quantity": "the reaction's energy, in eV", "methods_and_checks": ["Plane-wave PAW DFT. rev-vdW-DF2 made the structures and vibrations, from starts that learned potentials proposed, and r²SCAN+rVV10, optB88-vdW and RPBE are single points on those structures. optB88-vdW is close kin to rev-vdW-DF2, so their agreement shows little, and RPBE has no dispersion, so it binds large fragments too weakly. A star marks what is adsorbed. Each fragment is alone in its cell on a clean face, where a film that grows is crowded and rough. Energies are electronic, with no zero-point energy unless they say so. Against 9 binding energies of H, O and small molecules on Ru, Rh and Ir, derived from measurements, the mean absolute error was 0.33 eV (29% of the mean size) in rev-vdW-DF2, 0.49 (43%) in r²SCAN+rVV10, 0.33 (29%) in optB88-vdW and 0.29 (25%) in RPBE. In rev-vdW-DF2, all of them were too strong. RPBE's error is mostly that of NH₃ and two alkanes, which it binds too weakly or not at all. In rev-vdW-DF2, 7 differences between them of over 0.2 eV (0.61 on average) were 25% off, and 100% had the right sign. So rev-vdW-DF2 missed our pass mark (0.2 eV and 25%, with differences under 50% off and 85% right in sign). Trends between faces are barely tested. No measured case had a halogen, a precursor or a large ligand, or was on Mo or a compound. In all 26 whole reactions that were checked against tabulated enthalpies (of metal halides, carbonyls and RuO₄), all four methods put the way from the gaseous precursor to the film too far uphill, by a mean 1.6 to 1.9 eV a molecule (47% to 57% of the mean size). Their spread doesn't show this error, and how it's shared among the steps is unknown."], "members": [{"member": "Al₃Ti(110)", "note": "TiCpCl3* is taken as it lands from the gas, with no full bond from its Ti to the slab. A form with one may be much lower, and may be the one in which it lands on another face. TiCpCl3* has a moment in r²SCAN+rVV10 that differs from rev-vdW-DF2's by over 2 μB, so that energy may include the slab's own magnetism. TiCpCl2* has a moment in r²SCAN+rVV10 that differs from rev-vdW-DF2's by over 2 μB, so that energy may include the slab's own magnetism.", "rev-vdW-DF2": -0.87, "r²SCAN+rVV10": -0.87, "optB88-vdW": -0.75, "RPBE": -0.43}, {"member": "C49-TiSi₂(021)", "note": "TiCpCl3* is taken as it lands from the gas, with no full bond from its Ti to the slab. A form with one may be much lower, and may be the one in which it lands on another face. TiCpCl2* moves an atom of the slab by 1.26 Å, so it doesn't simply lie on the face as that was cut.", "rev-vdW-DF2": -1.94, "r²SCAN+rVV10": -1.85, "optB88-vdW": -1.88, "RPBE": -1.34}, {"member": "C54-TiSi₂(111)", "note": "TiCpCl3* is taken as it lands from the gas, with no full bond from its Ti to the slab. A form with one may be much lower, and may be the one in which it lands on another face.", "rev-vdW-DF2": -0.3, "r²SCAN+rVV10": -0.28, "optB88-vdW": -0.19, "RPBE": 0.21}, {"member": "C54-TiSi₂(131)", "rev-vdW-DF2": -1.48, "r²SCAN+rVV10": -1.58, "optB88-vdW": -1.52, "RPBE": -1.76}, {"member": "TiN(100)", "note": "TiCpCl3* is taken as it lands from the gas, with no full bond from its Ti to the slab. A form with one may be much lower, and may be the one in which it lands on another face. ", "rev-vdW-DF2": -0.96, "r²SCAN+rVV10": -0.8, "optB88-vdW": -0.9, "RPBE": -0.31}, {"member": "TiSi(210)", "rev-vdW-DF2": -0.51, "r²SCAN+rVV10": -0.51, "optB88-vdW": -0.45, "RPBE": -0.53}, {"member": "Ti₅Si₃(0001)", "note": "TiCpCl3* is taken as it lands from the gas, with no full bond from its Ti to the slab. A form with one may be much lower, and may be the one in which it lands on another face. TiCpCl3* has no spin in r²SCAN+rVV10, which would make the slab a stronger magnet. Its energy includes rev-vdW-DF2's change with spin less the clean slab's, of -0.01 eV. TiCpCl3* had the program's warning on its electronic state: unconfirmed state. TiCpCl2* has no spin in r²SCAN+rVV10, which would make the slab a stronger magnet. Its energy includes rev-vdW-DF2's change with spin less the clean slab's, of -0.05 eV. TiCpCl2* had the program's warning on its electronic state: unconfirmed state. TiCpCl2* has a ring that lies on the slab, and holds its Ti by only one carbon, so it's well on the way to splitting. Cl* has no spin in r²SCAN+rVV10, which would make the slab a stronger magnet. Its energy includes rev-vdW-DF2's change with spin less the clean slab's, of -0.03 eV. Cl* had the program's warning on its electronic state: unconfirmed state.", "rev-vdW-DF2": -2.63, "r²SCAN+rVV10": -2.61, "optB88-vdW": -2.4, "RPBE": -1.79}, {"member": "γ-TiAl(110)", "note": "TiCpCl3* is taken as it lands from the gas, with no full bond from its Ti to the slab. A form with one may be much lower, and may be the one in which it lands on another face. TiCpCl3* has a moment, but r²SCAN+rVV10 would make the whole slab a magnet. So that method ran without spin, and its energy includes rev-vdW-DF2's change with spin, of -0.10 eV. TiCpCl3* has a moment in RPBE that differs from rev-vdW-DF2's by over 2 μB, so that energy may include the slab's own magnetism. TiCpCl2* has a moment, but r²SCAN+rVV10 would make the whole slab a magnet. So that method ran without spin, and its energy includes rev-vdW-DF2's change with spin, of -0.02 eV. TiCpCl2* has a moment in RPBE that differs from rev-vdW-DF2's by over 2 μB, so that energy may include the slab's own magnetism.", "rev-vdW-DF2": -0.86, "r²SCAN+rVV10": -0.91, "optB88-vdW": -0.74, "RPBE": -0.37}]}, {"quantity": "the barrier, as the rise from the reactants to the highest of them, the top and the products, in eV"}]}